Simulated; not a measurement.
{"formula": "Pb4GeTe5", "space_group": "I4", "property": "effective masses", "method": {"name": "r²SCAN+rVV10 without spin–orbit coupling or phonons, as the bare bands' conductivity masses, averaged over each edge's carriers at 300 K", "program": "The DFT code and BoltzTraP2 26.3.1", "known_error": "In our tests on two lead chalcogenides, of whose gaps spin–orbit coupling takes much, masses without it were about four times the measured ones or more."}, "notes": ["A carrier's mass is the harmonic mean over directions.", "The distance to the next band is the least at one k-point, among the states within 0.1 eV of the edge.", "Coordinates of k are in the reciprocal axes of the conventional cell.", "The remaining notes are on the crystal's structure and ground state.", "The ground state's two gaps alone don't show whether spin–orbit coupling has inverted the bands.", "Without spin–orbit coupling, the gap in r²SCAN+rVV10 of a compound of Pb, Bi or Po can be far wider than the real one, as it is in PbTe and Bi₂Te₃.", "With spin–orbit coupling a gap in r²SCAN+rVV10 is usually too narrow, unless the bands are inverted, so it needn't be nearer the real one than the gap without."], "caution": "Some of these results are doubtful; see the notes after them.", "structure": {"cell": {"a": 10.099, "c": 6.457}, "sites": [["Pb", "8c", 0.0949, 0.3028, 0], ["Ge", "2a", 0, 0, 0.4697], ["Te", "2a", 0, 0, 0.0404], ["Te", "8c", 0.0977, 0.2852, 0.5131]], "relaxed_in": "r²SCAN+rVV10", "starting_structure": "a calculated one from the Alexandria database"}, "values": {"electron_mass_mₑ": 0.26, "electron_masses_by_direction_mₑ": {"in the ab plane": 0.23, "along c": 0.39}, "electron_density_of_states_mass_mₑ": 0.76, "effective_density_of_conduction_states_at_300_K_per_cm3": 1.7e+19, "conduction_bottom_at": "zone-boundary point k = (0.5, 0, 0.5)", "distance_to_the_next_conduction_band_eV": 0.24, "hole_mass_mₑ": 0.2, "hole_masses_by_direction_mₑ": {"in the ab plane": 0.16, "along c": 0.49}, "hole_density_of_states_mass_mₑ": 0.84, "effective_density_of_valence_states_at_300_K_per_cm3": 1.9e+19, "valence_top_at": "zone-boundary point k = (0.5, 0, 0.5)", "distance_to_the_next_valence_band_eV": 0.11}, "ground_state": {"method": "r²SCAN+rVV10", "program": "dft", "energy_above_hull_meV_per_atom": 26, "magnetic_order": "none"}, "notes_on_the_results": {"notes": ["Spin–orbit coupling, which is left out, takes much of HSE06's gap, so the real masses may be far from these, and even several times lighter.", "Spin–orbit coupling may invert these bands, which would make these masses false."]}, "run_times": {"this_property": ["r²SCAN+rVV10 single point with band energies (10 atoms, 32 k-points, bands at 28 k-points): 26 s on 4 vCPUs (Intel Xeon).", "r²SCAN+rVV10 single point with band energies, 5 runs (10 atoms, 32 k-points): from 17 s (bands at 265 k-points) to 65 s (bands at 320 k-points) on 16 vCPUs, summing to 3.0 min.", "BoltzTraP2, band interpolation and Boltzmann transport (10 atoms, 8 bands, 712 irreducible k-points): 17 s on 4 vCPUs (Intel Xeon).", "Together these used 51 vCPU-minutes."]}}